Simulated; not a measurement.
{"fragment": "SiH3SiHSiH3", "formula": "Si3H7", "covered_by": "Rh*, 32 in the cell, or 20.2 a nm²", "face": "MnP-type RhSi(011)", "about": "Part of a network of reactions for the thermal atomic layer deposition of RhSi on itself. The slab was cut from the crystal at rev-vdW-DF2's lattice (a = 5.570, b = 3.107, c = 6.393 Å), and is 7.0 Å thick, with its lowest 50% of atoms held and Si outermost. In rev-vdW-DF2 it had the lowest surface energy of 38 endings of 9 low-index faces that aren't polar, each in its smallest cell, at chemical potentials midway between those of the film's equilibria with its two neighbouring solids. In rev-vdW-DF2's tests of this slab with Cl, CO and an adatom, a finer k-mesh than the energies' moved an energy of adsorption by up to 0.02 eV (1.2%), and more held layers by 0.05 eV (3.8%), where the percentages are of those energies' mean size. The film is taken to be this form of the crystal, though it may grow in another, or be amorphous.", "method": "Plane-wave PAW DFT in our DFT code. rev-vdW-DF2 made the structures and vibrations, from starts that learned potentials proposed, and r²SCAN+rVV10, optB88-vdW and RPBE are single points on those structures. optB88-vdW is close kin to rev-vdW-DF2, so their agreement shows little. RPBE has no dispersion, so it binds large fragments too weakly, to the slab and to each other. A star marks what is adsorbed. Energies are electronic, with no zero-point energy unless they say so. PET-MAD ran with D3 dispersion. The slab is Rh48Si48, with its lowest 48 atoms held, in a cell of 1.58 nm² by 25 Å, with a dipole correction. Its k-mesh is 2×2 shifted for structures and 2×2 shifted for energies, which are extrapolated from a Gaussian smearing of 0.2 eV. Each energy had a search for lower electronic states. rev-vdW-DF2's also tested for a magnet, and the other methods have spin only where it found one. In a bond or a structure the slab's atoms are marked (s) and the layer's (l), and z is from the slab's highest atom under the layer alone. Atoms count as bonded within 1.22 times the sum of their covalent radii plus 0.1 Å, and hollows of different stacking aren't told apart. The layer serves as the surface. Its atoms stay near their places in the lowest arrangement found in which all touch the slab, and none of the slab's moves by over about 1.8 Å. Each energy is taken against that layer alone. Whatever the equation names is added to the whole layer. Whether such a layer would form, or last at a process's temperature, isn't tested here.", "the_layer_alone_in_rev-vdW-DF2": {"copies_by_their_bonds": {"Rh to 4 Rh and 2 Si": 8, "Rh to 1 Rh and 2 Si": 8, "Rh to 1 Si": 8, "Rh to 1 Rh and 1 Si": 8}, "contacts_of_bonding_length_between_copies": {"Rh–Rh": 96}, "it_rebuilds_the_face": "It moves atoms of the slab by up to about 0.8 Å."}, "known_errors": ["Against 9 binding energies of H, O and small molecules on Ru, Rh and Ir, derived from measurements, the mean absolute error was 0.33 eV (29% of the mean size) in rev-vdW-DF2, 0.49 (43%) in r²SCAN+rVV10, 0.33 (29%) in optB88-vdW and 0.29 (25%) in RPBE. In rev-vdW-DF2, all of them were too strong. RPBE's error is mostly that of NH₃ and two alkanes, which it binds too weakly or not at all. In rev-vdW-DF2, 7 differences between them of over 0.2 eV (0.61 on average) were 25% off, and 100% had the right sign. So rev-vdW-DF2 missed our pass mark (0.2 eV and 25%, with differences under 50% off and 85% right in sign). Trends between faces are barely tested. No measured case had a halogen, a precursor or a large ligand, or was on Mo or a compound.", "That check is of clean faces. Among spectators only two values were checked, water's binding among O on Ru and CO's barrier to burning among O on Rh (with 0.44 of a layer, against the measured 0.5), and the mean absolute error was 0.18 eV (20% of the mean size) in rev-vdW-DF2, 0.33 (37%) in r²SCAN+rVV10, 0.18 (21%) in optB88-vdW and 0.27 (30%) in RPBE. These are too few for a pass.", "A lower arrangement may exist. A fragment that is no step's reactant has seldom had such a start.", "Of 161 random states and tops on covered faces, a search twice as long from another seed found one lower by over 0.1 eV for 29 (18%), by 1.12 eV at most, and only a higher one for 25. It found one for 1 of the 2 that had none.", "In 14 random cases with no spin in the narrower cells, VASP's r²SCAN+rVV10 gave the saddles' heights over their two ends within 0.008 eV of this program's on average (1.0% of their mean size), and 0.04 eV at worst."], "search": "The learned potential PET-MAD relaxed 112 starts. Another learned potential relaxed the lowest again, with more starts. DFT relaxed 2 of the proposed structures.", "outcome": "No minimum was found in which it and the layer both stay whole. In rev-vdW-DF2 the lowest of the starts that broke gave 3 SiH* + 4 H*.", "run_times": ["a search for a fragment's layers with the learned potential PET-MAD (132 atoms): 3,037 s on 16 vCPUs (AMD EPYC).", "anneals by molecular dynamics, and relaxations with a learned potential, and not DFT (128 atoms): 124 s on one shared H100.", "relaxations with a learned potential, and not DFT, 2 runs (128 to 138 atoms): 2 to 29 s each on one shared H100.", "rev-vdW-DF2 relaxation of a slab in our DFT code, 6 runs (128 to 138 atoms): 249 to 950 s each on 16 vCPUs (AMD EPYC).", "rev-vdW-DF2 single point on a slab in our DFT code, with a search for lower electronic states, 3 runs (128 atoms): 186 to 589 s each on 16 vCPUs (AMD EPYC, Intel Xeon).", "a search for a fragment's poses with the learned potential PET-MAD (138 atoms): 1,053 s on 16 vCPUs (AMD EPYC).", "r²SCAN+rVV10 single point on a slab in our DFT code, with a search for lower electronic states (128 atoms): 221 s on 16 vCPUs (AMD EPYC).", "optB88-vdW single point on a slab in our DFT code, with a search for lower electronic states (128 atoms): 86 s on 16 vCPUs (Intel Xeon).", "RPBE single point on a slab in our DFT code, with a search for lower electronic states (128 atoms): 82 s on 16 vCPUs (Intel Xeon)."]}